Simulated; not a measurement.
{"formula": "Y8PSe3S4", "space_group": "R-3m", "property": "orbital make-up of the electronic states", "method": {"name": "r²SCAN, with Löwdin's projections of the states", "program": "our DFT code", "known_error": "In our tests on 61 crystals, our DFT code and VASP agreed within 0.05 eV on a centre and 1 point on a share nine times in ten, but another choice of orbitals often changes a share by 10 to 60% of itself, and typically moves a centre by 0.1 eV, or by 0.3 for an early metal's d and 0.7 for a metal's p."}, "notes": ["Our DFT code projects the states on free atoms' orbitals, made orthogonal by Löwdin's method, and our own script averages over energy, so counts and shares are approximate.", "A shell's centre is the mean energy of the middle 80% of its filled states, over all its element's atoms, and its marks are the means around their 10% and 90% points. Its count includes its share of the bonds, so a formally empty shell has one too.", "Energies are from the Fermi level, and states are counted down to −17 eV. A shell may have gaps between its marks, so its centre is a mean and needn't be a level. Weight in a distant band can pull a mark far out, and the centre too.", "Densities of states are of both spins, and are converged to about 5%, except beside narrow peaks and in dips. Those at the Fermi level are averaged over about 0.1 eV, so beside a steep edge they take in its tail.", "The rest of the states lies in shells that aren't named, such as most elements' outer s, or in no orbital, as between the atoms. Most metals' empty p shells aren't projected on, so their neighbours' counts and shares take in part of that weight.", "The d shell of Y is wide enough to take in part of the neighbours' states, so its weight in the filled states and at the Fermi level can be too high.", "These states are calculated without spin–orbit coupling, which would split Se 4p."], "values": {"filled_shells": {"Y 4d": {"electrons_per_atom": 2.2, "centre_eV": null, "lower_mark_eV": null, "upper_mark_eV": -0.4}, "P 3p": {"electrons_per_atom": 3.9, "centre_eV": -3.6, "lower_mark_eV": -4.9, "upper_mark_eV": -3.1}, "Se 4p": {"electrons_per_atom": 4.7, "centre_eV": -4.98, "lower_mark_eV": -6.2, "upper_mark_eV": -4.0}, "S 3p": {"electrons_per_atom": 4.6, "centre_eV": -5.57, "lower_mark_eV": -6.5, "upper_mark_eV": -4.5}}, "states_at_the_fermi_level_per_eV_per_atom": 0.42, "mean_states_per_eV_per_atom_in_ranges_from_the_fermi_level": {"−1.5 to 0 eV": 0.27, "−0.3 to 0 eV": 0.36, "0 to 0.3 eV": 0.4, "0 to 1.5 eV": 0.55}, "shares_at_the_fermi_level_percent": {"Y 4d": 84, "Se 4p": 4, "S 3p": 4, "P 3p": 1, "the rest": 8}, "states_at_the_fermi_level_per_eV_per_atom_of_its_element": {"Y 4d": 0.71, "P 3p": 0.074, "Se 4p": 0.089, "S 3p": 0.061}}, "structure": {"cell": {"a": 7.979, "c": 19.509}, "sites": [["Y", "6c", 0, 0, 0.242], ["Y", "18h", 0.1583, 0.8417, 0.0864], ["P", "3a", 0, 0, 0], ["Se", "9e", 0.5, 0, 0], ["S", "3b", 0, 0, 0.5], ["S", "9d", 0.5, 0, 0.5]], "relaxed_in": "r²SCAN", "starting_structure": "a calculated one from the Alexandria database"}, "ground_state": {"method": "r²SCAN", "program": "our DFT code", "energy_above_hull_meV_per_atom": 10, "magnetic_order": "none"}, "notes_on_the_results": {"notes": ["Part of Y 4d lies far down, among the s bands, which pull its lower mark down to −11.0 eV, and can pull its centre too, which comes out at −3.94 eV, so neither is given as a value.", "Within 1.5 eV of the Fermi level the density of states, per eV and atom and averaged over about 0.1 eV, is highest (0.92) at the upper end of that range. Within 1.5 eV of the Fermi level it is lowest (0.12) at the lower end of that range."]}, "run_times": {"this_property": ["Our DFT code, r²SCAN single point with density of states (16 atoms, 6×6×6 k-mesh, 10×10×10 k-mesh for the density of states): 35 s on 16 vCPUs (AMD EPYC)."]}}